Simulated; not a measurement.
{"formula": "CdC2O4·3H2O", "space_group": "P-1", "property": "orbital make-up of the electronic states", "method": {"name": "r²SCAN+rVV10, with Löwdin's projections of the states", "program": "our DFT code", "known_error": "In our tests on 61 crystals, our DFT code and VASP agreed within 0.05 eV on a centre and 1 point on a share nine times in ten, but another choice of orbitals often changes a share by 10 to 60% of itself, and typically moves a centre by 0.1 eV, or by 0.3 for an early metal's d and 0.7 for a metal's p."}, "notes": ["Our DFT code projects the states on free atoms' orbitals, made orthogonal by Löwdin's method, and our own script averages over energy, so counts and shares are approximate.", "A shell's centre is the mean energy of the middle 80% of its filled states, over all its element's atoms, and its marks are the means around their 10% and 90% points. Its count includes its share of the bonds, so a formally empty shell has one too.", "In our tests against measurement (in arXiv:1505.05245 and arXiv:2007.11150), r²SCAN put the d states of Zn and Cd 1.6 to 3.2 eV too high.", "Energies are from the valence-band top, and states are counted down to −12 eV, or −17 for Cd 4d. A shell may have gaps between its marks, so its centre is a mean and needn't be a level. Weight in a distant band can pull a mark far out, and the centre too.", "The shares of the highest filled and the lowest empty state are means over any states that are degenerate with them. Those within 0.3 eV can differ, since a flatter band nearby can outweigh that state.", "The rest of the states lies in shells that aren't named, such as most elements' outer s, or in no orbital, as between the atoms. Most metals' empty p shells aren't projected on, so their neighbours' counts and shares take in part of that weight.", "The remaining notes are on the crystal's structure and ground state.", "The gap in r²SCAN+rVV10 is typically 20 to 30% too narrow, by our tests."], "caution": "Some of these results are doubtful; see the notes after them.", "structure": {"cell": {"a": 5.98, "b": 6.501, "c": 8.352, "alpha": 74.54, "beta": 73.57, "gamma": 80.73}, "sites": [["Cd", "2i", 0.0497, 0.2978, 0.2049], ["H", "2i", 0.0379, 0.8887, 0.1444], ["H", "2i", 0.2404, 0.0094, 0.5678], ["H", "2i", 0.2815, 0.9023, 0.1683], ["H", "2i", 0.388, 0.7619, 0.4148], ["H", "2i", 0.3968, 0.8386, 0.6808], ["H", "2i", 0.3986, 0.3041, 0.7219], ["C", "2i", 0.0593, 0.3961, 0.5486], ["C", "2i", 0.4325, 0.584, 0.9414], ["O", "2i", 0.0875, 0.3937, 0.6928], ["O", "2i", 0.1183, 0.2424, 0.4771], ["O", "2i", 0.1581, 0.9867, 0.1135], ["O", "2i", 0.2214, 0.5566, 0.9622], ["O", "2i", 0.2867, 0.8552, 0.6087], ["O", "2i", 0.4318, 0.7231, 0.3035], ["O", "2i", 0.459, 0.2673, 0.164]], "relaxed_in": "r²SCAN+rVV10", "starting_structure": "a measured one from the Crystallography Open Database"}, "values": {"filled_shells": {"Cd 4d": {"electrons_per_atom": 10.0, "centre_eV": -5.69, "lower_mark_eV": -6.8, "upper_mark_eV": -3.8}, "H 1s": {"electrons_per_atom": 0.4, "centre_eV": -6.72, "lower_mark_eV": -7.8, "upper_mark_eV": -3.8}, "C 2p": {"electrons_per_atom": 1.9, "centre_eV": -6.19, "lower_mark_eV": -10.6, "upper_mark_eV": -2.6}, "O 2p": {"electrons_per_atom": 4.9, "centre_eV": -3.41, "lower_mark_eV": -7.3, "upper_mark_eV": -0.7}}, "shares_within_0.3_eV_of_the_valence_band_top_percent": {"O 2p": 87, "Cd 4d": 5, "C 2p": 4, "H 1s": 1, "the rest": 4}, "shares_within_0.3_eV_of_the_conduction_band_bottom_percent": {"O 2p": 47, "C 2p": 46, "H 1s": 1, "the rest": 5}, "shares_of_the_highest_filled_state_percent": {"O 2p": 86, "Cd 4d": 7, "C 2p": 4, "the rest": 3}, "shares_of_the_lowest_empty_state_percent": {"O 2p": 46, "C 2p": 46, "H 1s": 2, "the rest": 6}}, "ground_state": {"method": "r²SCAN+rVV10", "program": "our DFT code", "energy_above_hull_meV_per_atom": 37, "magnetic_order": "none"}, "notes_on_the_results": {"notes": ["What a shell has below the lowest energy that is counted, as in the 2s bands of N, O and F, is left out, so its count can be short. That limit may run through a band here, so the marks and centres of C 2p may depend on it.", "The remaining notes are on the crystal's structure and ground state.", "Its volume ends 5% smaller than in the measured structure from which it began. The calculation leaves out thermal and zero-point expansion.", "The crystal's relaxation began in space group P1 with 32 atoms in the primitive cell, and ended within 0.03 Å of the higher symmetry of space group P-1."]}, "run_times": {"this_property": ["Our DFT code, r²SCAN+rVV10 single point with density of states (32 atoms, 80 k-points, 630-point k-mesh for the density of states): 75 s on 16 vCPUs (AMD EPYC)."]}}